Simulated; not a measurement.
{"material": "amorphous Sc₀.₉Ta₀.₁O₁.₃₇N₀.₁₅ on monolayer WSe₂", "family": "amorphous insulators on monolayer channels", "design": {"channel": "WSe2", "host": "Sc", "guest": "Ta", "share": 0.1, "nitrogen": 0.1}, "what": "one periodic stack of amorphous Sc₀.₉Ta₀.₁O₁.₃₇N₀.₁₅ and monolayer WSe₂, with two interfaces", "formula": "Sc45Ta5W12H8N8O72Se24", "method": "A stack is periodic, with one perfect trigonal prismatic sheet of 12 formula units between the two faces of a film of the insulator. The film was melted and quenched alone by the learned potential PET-MAD, with every mass set to 25 u, and four hydrogens on each face, which extra anions balance (two H₂O in an oxide). Restraints kept it within 21 Å, the anions apart, and each hydrogen on an anion near its face. That potential, with D3's dispersion, laid the sheet on the film and set the stack's height. Then r²SCAN+rVV10 relaxed its atoms for up to about eight steps at Γ, and r²SCAN at one other k-point lined up the sheet and the film's middle by the potentials at their atoms. The insulator's edges are medians over 6 cells of the glass alone, which PET-MAD quenched and r²SCAN relaxed. They are from PBE0 with 1/ε∞ of exact exchange, in one snapshot of PET-MAD's zero-point and 300 K vibrations. The sheet is cut from the 2H crystal, as r²SCAN+rVV10 relaxes that. Its edges are the free sheet's in HSE06, each moved as spin–orbit coupling moves r²SCAN's. The code is our DFT code, but for the crystal, the spin–orbit shifts and the glass's ε∞, which are VASP's.", "check_against_measurements": {"summary": "This method failed its check, against 20 barriers for holes by photoemission on MoS₂ and WS₂ of one or more layers. A change of insulator was 1.31 eV off (root mean square), where 0.5 was allowed and predicting no change gives 1.28. The values were 1.0 eV off, and the worst, one each of TiO₂ and ZnO, 2.5 eV. Three changes of channel on silica were 0.95 eV off, against 0.57. Six conduction edges by internal photoemission were from 0.4 eV too low to 1.4 eV too high. These figures are from before hydrogen was tethered to the anions in the melt. The channel's gap, which the barrier for electrons subtracts, is unchecked, as are the density, the permittivity and the bonds.", "properties": {}}, "caveats": ["The barriers rest on the dipoles of the film's faces, which the potential and the assumed amount of hydrogen set, and the standard errors leave that out. The potential feels no long-range field, and nothing keeps a film unpolarised. So a stack's barriers are for the film's middle, between faces whose own can differ by 2 eV. An insulator that is grown on a sheet may meet it quite differently, and its screening of the sheet's gap isn't included.", "A stack has a gap if r²SCAN gives it over 0.3 eV at its one k-point. The others are averaged in, and the mean is unsound if they are the majority.", "By our own rule, a cell is partly crystallised if its cations' strongest Bragg peak is over half a perfect crystal's. Glassy ones have 0.15 to 0.4 of it, and some lie between.", "The hybrid's gaps of these glasses can miss those of real films by about 2 eV either way. Silica's is 9.9 eV against a measured 8.9 (Afanas'ev and Stesmans, 2000).", "The quick quench leaves defects in some films, such as molecules of water, or silicon with under four anions."], "this_stack": {"electron_barrier_ev": 1.901, "hole_barrier_ev": 1.183, "r2scan_gap_at_one_k_point_ev": 1.849}, "mean_of_all_stacks": {"electron_barrier_ev": 1.68, "hole_barrier_ev": 1.401, "percent_with_a_gap": 100.0}, "partly_crystallised": false, "strongest_bragg_peak_of_the_cations": 0.413, "closest_pair_across_without_hydrogen": {"atoms": "Se–O", "angstrom": 2.89}, "hydrogens_on_no_anion": 0, "oxygens_with_two_or_more_hydrogens": 1, "quench_ps": 14.1, "structure_from_learned_potential": {"lattice_angstrom": [[11.424, 0.0, 0.0], [-5.712, 9.894, 0.0], [0.0, 0.0, 23.573]], "sites_fractional": [["W", 0.1362, 0.6668, 0.0648], ["Se", 0.8025, 0.3314, 0.9948], ["Se", 0.8042, 0.3364, 0.1366], ["W", 0.3028, 0.0003, 0.065], ["Se", 0.9691, 0.6671, 0.9939], ["Se", 0.9676, 0.6684, 0.1327], ["W", 0.1353, 0.1674, 0.0654], ["Se", 0.8005, 0.8352, 0.9951], ["Se", 0.8036, 0.8327, 0.1365], ["W", 0.302, 0.5001, 0.0658], ["Se", 0.9679, 0.1662, 0.9956], ["Se", 0.9708, 0.1681, 0.1372], ["W", 0.4663, 0.8315, 0.0676], ["Se", 0.1357, 0.4992, 0.9946], ["Se", 0.1356, 0.501, 0.1362], ["W", 0.4695, 0.3338, 0.0658], ["Se", 0.1369, 0.0017, 0.9941], ["Se", 0.1345, 0.9996, 0.1345], ["W", 0.6362, 0.6664, 0.0658], ["Se", 0.3031, 0.3342, 0.9951], ["Se", 0.3017, 0.3332, 0.1361], ["W", 0.8035, 0.0008, 0.0673], ["Se", 0.4697, 0.6679, 0.9959], ["Se", 0.4691, 0.6649, 0.137], ["W", 0.636, 0.1693, 0.0672], ["Se", 0.3037, 0.833, 0.9949], ["Se", 0.2992, 0.8332, 0.1365], ["W", 0.8012, 0.4991, 0.0643], ["Se", 0.471, 0.1682, 0.9948], ["Se", 0.4674, 0.1668, 0.1367], ["W", 0.9685, 0.8351, 0.0638], ["Se", 0.6344, 0.4996, 0.9947], ["Se", 0.6366, 0.4998, 0.1361], ["W", 0.9695, 0.3335, 0.066], ["Se", 0.633, 0.9999, 0.0001], ["Se", 0.6353, 0.0005, 0.1377], ["O", 0.1016, 0.2759, 0.4087], ["O", 0.6583, 0.4352, 0.5427], ["O", 0.7416, 0.5156, 0.3213], ["Sc", 0.3793, 0.9692, 0.7811], ["O", 0.4667, 0.6724, 0.8464], ["Sc", 0.9921, 0.5999, 0.6311], ["Sc", 0.1975, 0.1713, 0.5475], ["O", 0.4654, 0.1941, 0.7683], ["Sc", 0.3007, 0.7757, 0.6713], ["Sc", 0.0696, 0.691, 0.7734], ["Sc", 0.6769, 0.5929, 0.4879], ["O", 0.0423, 0.6612, 0.366], ["N", 0.738, 0.9896, 0.8824], ["O", 0.5764, 0.6283, 0.5744], ["N", 0.233, 0.8375, 0.4821], ["O", 0.9915, 0.7935, 0.6136], ["O", 0.169, 0.5785, 0.645], ["O", 0.0141, 0.5965, 0.8547], ["Sc", 0.1914, 0.6409, 0.4925], ["Sc", 0.5409, 0.2382, 0.5094], ["O", 0.0317, 0.2167, 0.573], ["Sc", 0.266, 0.024, 0.4467], ["O", 0.6745, 0.7805, 0.4697], ["O", 0.6401, 0.0089, 0.5295], ["Sc", 0.9506, 0.227, 0.3545], ["O", 0.1643, 0.192, 0.2931], ["Sc", 0.6134, 0.8847, 0.69], ["Ta", 0.479, 0.3805, 0.7553], ["O", 0.5747, 0.9019, 0.3994], ["O", 0.0308, 0.4745, 0.4407], ["O", 0.2489, 0.6971, 0.3049], ["O", 0.4935, 0.3373, 0.3762], ["O", 0.6799, 0.2943, 0.4503], ["O", 0.333, 0.4169, 0.7496], ["Ta", 0.0505, 0.9723, 0.7908], ["O", 0.8586, 0.7389, 0.5194], ["O", 0.155, 0.4567, 0.8076], ["O", 0.9561, 0.4763, 0.7461], ["O", 0.1737, 0.9045, 0.8011], ["O", 0.2922, 0.9433, 0.368], ["O", 0.2375, 0.3349, 0.5001], ["Sc", 0.8917, 0.9246, 0.4882], ["Sc", 0.7417, 0.5442, 0.8255], ["Ta", 0.6463, 0.3781, 0.6274], ["O", 0.1041, 0.7376, 0.6922], ["Sc", 0.3612, 0.1877, 0.3133], ["O", 0.8308, 0.9269, 0.5758], ["Sc", 0.5196, 0.0927, 0.671], ["Ta", 0.1469, 0.5745, 0.3622], ["O", 0.6912, 0.2878, 0.6879], ["N", 0.6225, 0.5615, 0.7526], ["O", 0.6939, 0.7623, 0.6671], ["Sc", 0.7889, 0.7707, 0.7411], ["O", 0.1502, 0.0887, 0.6228], ["O", 0.8972, 0.6947, 0.7766], ["Sc", 0.1253, 0.2951, 0.7669], ["Sc", 0.4077, 0.9154, 0.5445], ["N", 0.4033, 0.7278, 0.5262], ["Sc", 0.6843, 0.7891, 0.8558], ["Sc", 0.6979, 0.0487, 0.8028], ["O", 0.004, 0.8412, 0.3081], ["O", 0.5657, 0.0078, 0.7368], ["O", 0.8851, 0.2172, 0.7831], ["Ta", 0.1218, 0.4048, 0.6174], ["Sc", 0.0758, 0.8098, 0.5353], ["O", 0.4929, 0.9107, 0.6316], ["O", 0.2725, 0.013, 0.2612], ["Sc", 0.171, 0.825, 0.3045], ["Sc", 0.8648, 0.4557, 0.4836], ["O", 0.4338, 0.6883, 0.6983], ["O", 0.7838, 0.2289, 0.3713], ["Sc", 0.947, 0.4062, 0.8217], ["Sc", 0.2531, 0.3817, 0.2866], ["O", 0.6413, 0.6964, 0.3576], ["O", 0.2326, 0.1324, 0.3869], ["Sc", 0.1459, 0.9284, 0.6611], ["O", 0.5296, 0.0464, 0.8423], ["O", 0.1437, 0.1562, 0.8078], ["O", 0.3539, 0.1957, 0.4968], ["O", 0.6811, 0.8675, 0.7715], ["Sc", 0.751, 0.9015, 0.3822], ["O", 0.5466, 0.1928, 0.3097], ["Sc", 0.3399, 0.61, 0.778], ["Sc", 0.8678, 0.2922, 0.7025], ["O", 0.0068, 0.6044, 0.5405], ["Sc", 0.3117, 0.329, 0.4221], ["Sc", 0.4857, 0.6668, 0.4125], ["O", 0.4745, 0.5171, 0.4637], ["O", 0.4718, 0.0463, 0.467], ["N", 0.99, 0.9541, 0.7144], ["O", 0.1534, 0.4735, 0.5407], ["O", 0.8495, 0.2699, 0.5092], ["O", 0.0959, 0.9963, 0.5025], ["O", 0.0571, 0.2782, 0.6848], ["O", 0.7953, 0.5577, 0.6399], ["Sc", 0.8756, 0.6877, 0.3652], ["O", 0.8489, 0.0626, 0.445], ["Sc", 0.6089, 0.8222, 0.5419], ["O", 0.0207, 0.6383, 0.2484], ["Sc", 0.5537, 0.5004, 0.3254], ["O", 0.4217, 0.3725, 0.2686], ["O", 0.7218, 0.653, 0.8812], ["Sc", 0.372, 0.5279, 0.5358], ["Sc", 0.8011, 0.7365, 0.6013], ["Sc", 0.6792, 0.3375, 0.3666], ["O", 0.8839, 0.0386, 0.3273], ["O", 0.5262, 0.3887, 0.8368], ["O", 0.3303, 0.977, 0.6975], ["O", 0.0868, 0.4125, 0.3147], ["Sc", 0.962, 0.0701, 0.6397], ["O", 0.2904, 0.7562, 0.7668], ["O", 0.7934, 0.5567, 0.4343], ["Sc", 0.042, 0.3074, 0.4841], ["N", 0.5815, 0.1898, 0.5894], ["O", 0.9272, 0.3786, 0.623], ["O", 0.31, 0.4492, 0.6176], ["O", 0.7526, 0.3623, 0.8413], ["O", 0.2429, 0.8629, 0.5968], ["Sc", 0.3864, 0.871, 0.4133], ["Sc", 0.5039, 0.5708, 0.6607], ["O", 0.3652, 0.4816, 0.3572], ["N", 0.2947, 0.6552, 0.4151], ["N", 0.5018, 0.3754, 0.6664], ["Sc", 0.5598, 0.2348, 0.8462], ["Sc", 0.7586, 0.1649, 0.5799], ["O", 0.9131, 0.8722, 0.4052], ["Sc", 0.6985, 0.1138, 0.4479], ["Sc", 0.0464, 0.0173, 0.3412], ["O", 0.8876, 0.8958, 0.8282], ["O", 0.7865, 0.0901, 0.6581], ["H", 0.04, 0.5651, 0.2475], ["H", 0.2287, 0.0206, 0.2274], ["H", 0.5642, 0.1295, 0.2903], ["H", 0.9254, 0.5987, 0.2571], ["H", 0.4286, 0.6102, 0.8778], ["H", 0.6828, 0.0079, 0.911], ["H", 0.0303, 0.6359, 0.892], ["H", 0.8355, 0.0359, 0.8959]]}, "structure_after_r2scan": {"lattice_angstrom": [[11.424, 0.0, 0.0], [-5.712, 9.894, 0.0], [0.0, 0.0, 23.573]], "sites_fractional": [["W", 0.0972, 0.684, 0.0825], ["Se", 0.7639, 0.3504, 0.0119], ["Se", 0.7659, 0.3522, 0.1542], ["W", 0.2654, 0.0179, 0.083], ["Se", 0.931, 0.6833, 0.0107], ["Se", 0.931, 0.6863, 0.1527], ["W", 0.0985, 0.186, 0.083], ["Se", 0.7636, 0.85, 0.0116], ["Se", 0.7653, 0.8502, 0.1538], ["W", 0.2663, 0.5172, 0.0827], ["Se", 0.9314, 0.1839, 0.012], ["Se", 0.9309, 0.1845, 0.1539], ["W", 0.4309, 0.8502, 0.0835], ["Se", 0.0986, 0.5171, 0.0118], ["Se", 0.0999, 0.5175, 0.1524], ["W", 0.4317, 0.351, 0.0841], ["Se", 0.0992, 0.0191, 0.0118], ["Se", 0.0956, 0.0171, 0.152], ["W", 0.5985, 0.6837, 0.0829], ["Se", 0.2664, 0.3509, 0.0121], ["Se", 0.2645, 0.3514, 0.1556], ["W", 0.7647, 0.0169, 0.0831], ["Se", 0.4322, 0.6848, 0.012], ["Se", 0.4321, 0.6835, 0.1541], ["W", 0.5983, 0.185, 0.0837], ["Se", 0.2653, 0.8511, 0.0122], ["Se", 0.2631, 0.8497, 0.1541], ["W", 0.7652, 0.5179, 0.0826], ["Se", 0.4325, 0.1853, 0.0125], ["Se", 0.4315, 0.1839, 0.1546], ["W", 0.9303, 0.8501, 0.0815], ["Se", 0.5972, 0.5162, 0.0121], ["Se", 0.5997, 0.5182, 0.1544], ["W", 0.9311, 0.3506, 0.0827], ["Se", 0.5975, 0.0183, 0.0134], ["Se", 0.5983, 0.0173, 0.1544], ["O", 0.1143, 0.285, 0.4002], ["O", 0.6737, 0.432, 0.5356], ["O", 0.7494, 0.505, 0.3133], ["Sc", 0.388, 0.9626, 0.7767], ["O", 0.4805, 0.659, 0.841], ["Sc", 0.0066, 0.5994, 0.6267], ["Sc", 0.2095, 0.1711, 0.5431], ["O", 0.4975, 0.2031, 0.7576], ["Sc", 0.3127, 0.7729, 0.6657], ["Sc", 0.0862, 0.6926, 0.7706], ["Sc", 0.6859, 0.5867, 0.4801], ["O", 0.0564, 0.6732, 0.3631], ["N", 0.7109, 0.9665, 0.8855], ["O", 0.585, 0.624, 0.5672], ["N", 0.2452, 0.8386, 0.4763], ["O", 0.0025, 0.793, 0.6098], ["O", 0.1812, 0.5755, 0.64], ["O", 0.0387, 0.5931, 0.851], ["Sc", 0.2033, 0.6408, 0.4868], ["Sc", 0.5508, 0.2328, 0.5028], ["O", 0.0446, 0.2143, 0.5685], ["Sc", 0.271, 0.0223, 0.4415], ["O", 0.6877, 0.7742, 0.463], ["O", 0.6523, 0.0063, 0.5243], ["Sc", 0.9749, 0.2277, 0.3391], ["O", 0.1224, 0.1971, 0.287], ["Sc", 0.6258, 0.8817, 0.6854], ["Ta", 0.504, 0.3844, 0.7496], ["O", 0.5841, 0.8925, 0.3929], ["O", 0.0415, 0.4806, 0.4349], ["O", 0.2534, 0.7033, 0.299], ["O", 0.5112, 0.3324, 0.3741], ["O", 0.6955, 0.2876, 0.4464], ["O", 0.3577, 0.4225, 0.7421], ["Ta", 0.0555, 0.9631, 0.7891], ["O", 0.8694, 0.7302, 0.5132], ["O", 0.1681, 0.4483, 0.7987], ["O", 0.9668, 0.4756, 0.7415], ["O", 0.1886, 0.9049, 0.7973], ["O", 0.3123, 0.9546, 0.3604], ["O", 0.245, 0.3299, 0.4928], ["Sc", 0.9054, 0.9186, 0.4825], ["Sc", 0.7625, 0.5487, 0.8247], ["Ta", 0.6602, 0.3755, 0.6205], ["O", 0.1148, 0.7355, 0.6889], ["Sc", 0.3894, 0.1687, 0.3185], ["O", 0.843, 0.9211, 0.57], ["Sc", 0.5338, 0.0931, 0.668], ["Ta", 0.1543, 0.5773, 0.3569], ["O", 0.7074, 0.2872, 0.6807], ["N", 0.6545, 0.56, 0.7499], ["O", 0.7027, 0.7554, 0.6612], ["Sc", 0.799, 0.7648, 0.7346], ["O", 0.1619, 0.0854, 0.6184], ["O", 0.9231, 0.7162, 0.7805], ["Sc", 0.1544, 0.2924, 0.7585], ["Sc", 0.4213, 0.9149, 0.54], ["N", 0.4151, 0.7266, 0.52], ["Sc", 0.6977, 0.7854, 0.8521], ["Sc", 0.7035, 0.0395, 0.8008], ["O", 0.9972, 0.8263, 0.2982], ["O", 0.5784, 0.003, 0.7333], ["O", 0.8803, 0.2107, 0.7794], ["Ta", 0.1292, 0.4004, 0.6108], ["Sc", 0.0897, 0.8089, 0.5318], ["O", 0.5051, 0.9092, 0.6277], ["O", 0.2399, 0.0217, 0.2673], ["Sc", 0.1717, 0.8216, 0.3011], ["Sc", 0.8766, 0.4559, 0.4809], ["O", 0.4449, 0.6859, 0.6932], ["O", 0.8109, 0.2333, 0.3667], ["Sc", 0.9616, 0.402, 0.8158], ["Sc", 0.2604, 0.3753, 0.2778], ["O", 0.6605, 0.6845, 0.3535], ["O", 0.2394, 0.1339, 0.3792], ["Sc", 0.1568, 0.9265, 0.6584], ["O", 0.5356, 0.0458, 0.8376], ["O", 0.1596, 0.1497, 0.8024], ["O", 0.3637, 0.1927, 0.4908], ["O", 0.6926, 0.8603, 0.7673], ["Sc", 0.7622, 0.8931, 0.3785], ["O", 0.5751, 0.1834, 0.3098], ["Sc", 0.3526, 0.6069, 0.7726], ["Sc", 0.8804, 0.288, 0.6982], ["O", 0.0213, 0.6042, 0.5365], ["Sc", 0.3186, 0.3275, 0.4149], ["Sc", 0.494, 0.66, 0.4032], ["O", 0.4822, 0.5139, 0.4567], ["O", 0.4843, 0.044, 0.4613], ["N", 0.9994, 0.9526, 0.7119], ["O", 0.164, 0.471, 0.5341], ["O", 0.8646, 0.269, 0.5045], ["O", 0.1085, 0.9945, 0.4984], ["O", 0.0697, 0.2773, 0.6801], ["O", 0.8101, 0.5544, 0.6327], ["Sc", 0.8774, 0.6854, 0.3576], ["O", 0.8606, 0.0541, 0.4433], ["Sc", 0.6221, 0.8193, 0.5342], ["O", 0.9794, 0.5688, 0.252], ["Sc", 0.5607, 0.4852, 0.319], ["O", 0.415, 0.3365, 0.2694], ["O", 0.7322, 0.6496, 0.8812], ["Sc", 0.3814, 0.5256, 0.5288], ["Sc", 0.811, 0.7297, 0.5949], ["Sc", 0.705, 0.3415, 0.3648], ["O", 0.8842, 0.025, 0.323], ["O", 0.5347, 0.3838, 0.8319], ["O", 0.3431, 0.975, 0.6932], ["O", 0.1023, 0.4244, 0.3062], ["Sc", 0.973, 0.065, 0.6349], ["O", 0.3026, 0.7536, 0.7628], ["O", 0.7994, 0.5443, 0.4263], ["Sc", 0.0521, 0.3064, 0.4762], ["N", 0.591, 0.1851, 0.5839], ["O", 0.9397, 0.3759, 0.6172], ["O", 0.3199, 0.4451, 0.6104], ["O", 0.772, 0.3698, 0.8396], ["O", 0.2526, 0.8553, 0.5924], ["Sc", 0.3999, 0.8727, 0.4075], ["Sc", 0.507, 0.565, 0.6518], ["O", 0.3812, 0.4813, 0.3487], ["N", 0.3057, 0.6548, 0.4077], ["N", 0.5197, 0.3799, 0.6594], ["Sc", 0.5798, 0.2381, 0.8371], ["Sc", 0.7713, 0.1615, 0.5747], ["O", 0.931, 0.871, 0.3988], ["Sc", 0.7181, 0.1137, 0.4421], ["Sc", 0.0531, 0.0117, 0.3284], ["O", 0.9, 0.9103, 0.8311], ["O", 0.7989, 0.087, 0.6529], ["H", 0.0045, 0.5013, 0.2611], ["H", 0.2021, 0.0389, 0.2336], ["H", 0.6018, 0.1177, 0.3009], ["H", 0.8903, 0.5375, 0.2693], ["H", 0.4526, 0.5828, 0.8663], ["H", 0.6352, 0.9662, 0.9084], ["H", 0.0515, 0.6366, 0.887], ["H", 0.7977, 0.02, 0.9081]]}, "definitions": "The barrier for holes is the channel's valence edge less the insulator's, and that for electrons is the insulator's conduction edge less the channel's. By our own rule, the glass's valence edge passes over one filled level for every 20 anions, which in oxides usually puts it 0.2 to 0.7 eV under the highest, and with nitrogen can put it further. Its conduction edge passes over up to as many empty levels that are spread over fewer than ten atoms.", "run_times": ["r²SCAN and HSE06 on the channel in our DFT code, 2 runs (3 to 12 atoms): 24 to 45 s each on 16 vCPUs (AMD EPYC, Intel Xeon).", "melt, quench and vibrations of the glass with PET-MAD, 6 runs (106 atoms): 2,129 to 2,845 s each on 4 vCPUs (AMD EPYC).", "r²SCAN relaxation of the glass in our DFT code, 6 runs (106 atoms): 129 to 452 s each on 16 vCPUs (AMD EPYC).", "levels of the glass in our DFT code, once with HSE06 and twice with dielectric-dependent PBE0, 6 runs (106 atoms): 219 to 296 s each on 16 vCPUs (AMD EPYC).", "melt and quench of the film with PET-MAD, 16 runs (138 atoms): 1,621 to 3,573 s each on 4 vCPUs (AMD EPYC).", "relaxation of the sheet on the film with PET-MAD and D3, 16 runs (174 atoms): 411 to 830 s each on 4 vCPUs (AMD EPYC).", "r²SCAN+rVV10 relaxation of the stack in our DFT code, 16 runs (174 atoms): 95 to 420 s each on 16 vCPUs (AMD EPYC, Intel Xeon)."]}